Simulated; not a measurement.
{"formula": "Zn2Ge2AsP3", "space_group": "C2", "property": "phonon spectrum", "method": {"name": "harmonic phonons by finite displacements in r²SCAN", "program": "The DFT code for the forces and phonopy 4.13 for the dynamical matrices, with our own scripts for the force constants, their interpolation and the sums", "known_error": "In our tests of r²SCAN on insulators without moments, the highest optical frequency at Γ, without any longitudinal shift, was typically 1.3% from the measured one (91 crystals) and the entropy at 298 K 1.2% (62), with nine in ten within about 6 and 4%, but one soft polar mode was 30% too low. Those tests had phonopy's usual interpolation, and not this one, which hasn't been tested against measurement. It's least sure for the softest sound waves, which it can make too stiff or too soft, and so for the displacements, above all in layers, chains or molecules."}, "notes": ["The force constants are from frozen waves at 6 distinct wavevectors, on a superlattice that is at least 10 Å across.", "The LO–TO splitting is from Born charges and ε∞ found by perturbation theory with r²SCAN.", "The optical frequencies at Γ are without the shift of the longitudinal modes.", "The sums over the modes are given whether or not the crystal survives to each temperature, and leave out anharmonicity and thermal expansion.", "An instability between the calculated wavevectors could be missed, as could a weak one to a uniform strain.", "The Debye temperature is that of a Debye spectrum with the same mean frequency, and can lie far from the usual one, which rests on the sound waves.", "Wavevectors q are in the reciprocal axes of the conventional cell.", "The remaining notes are on the crystal's structure and ground state.", "The gap in r²SCAN is typically 20 to 30% too narrow, by our tests."], "values": {"has_imaginary_modes": false, "highest_frequency_cm-1": 393, "optical_frequencies_at_gamma_cm-1": [93, 94, 118, 121, 131, 142, 196, 200, 234, 238, 254, 262, 323, 325, 336, 337, 356, 361, 367, 374, 383], "highest_longitudinal_frequency_at_gamma_cm-1": 393, "frequencies_at_zone_boundary_cm-1": {"q = (1/2, 1/2, 1/2)": [71, 74, 77, 79, 86, 93, 121, 127, 177, 180, 211, 219, 236, 259, 268, 322, 328, 332, 355, 359, 362, 366, 376, 381], "q = (1, 0, 0)": [77, 79, 86, 88, 94, 100, 102, 104, 153, 161, 215, 227, 237, 267, 273, 319, 335, 338, 354, 361, 362, 367, 378, 379], "q = (1, 0, 1/2)": [79, 87, 98, 98, 103, 119, 128, 136, 158, 163, 191, 198, 234, 256, 265, 304, 333, 334, 351, 355, 370, 374, 378, 385], "q = (1/2, 1/2, 0)": [81, 85, 97, 99, 107, 114, 132, 135, 156, 160, 194, 201, 230, 260, 262, 318, 320, 334, 344, 354, 373, 376, 380, 383], "q = (0, 0, 1/2)": [82, 86, 98, 99, 105, 113, 132, 135, 153, 161, 193, 200, 236, 254, 273, 304, 331, 339, 340, 352, 371, 374, 381, 386]}, "dispersion_cm-1": {"(ζ, 0, 0)": {"ζ = 0": [0, 0, 0, 93, 94, 118, 121, 131, 142, 196, 200, 235, 238, 254, 263, 323, 325, 336, 350, 357, 361, 367, 374, 389], "ζ = 1/4*": [27, 27, 42, 92, 94, 116, 118, 126, 135, 200, 205, 230, 236, 255, 266, 322, 326, 337, 350, 357, 362, 367, 373, 389], "ζ = 1/2*": [50, 51, 80, 92, 93, 109, 111, 116, 123, 207, 212, 216, 237, 259, 270, 321, 328, 339, 350, 359, 364, 367, 373, 386], "ζ = 3/4*": [69, 70, 87, 90, 100, 102, 104, 111, 125, 187, 213, 224, 237, 264, 272, 320, 332, 339, 352, 360, 363, 367, 375, 383], "ζ = 1": [77, 79, 86, 88, 94, 100, 102, 104, 153, 161, 215, 227, 237, 267, 273, 319, 335, 338, 354, 361, 362, 367, 378, 379]}, "(0, ζ, 0)": {"ζ = 0": [0, 0, 0, 93, 94, 118, 121, 131, 142, 197, 200, 234, 238, 255, 262, 325, 326, 337, 340, 356, 361, 370, 383, 385], "ζ = 1/4*": [50, 53, 76, 98, 99, 111, 120, 132, 141, 193, 194, 227, 231, 256, 261, 322, 322, 336, 343, 350, 370, 371, 383, 384], "ζ = 1/2*": [81, 85, 88, 95, 114, 124, 124, 133, 150, 177, 182, 208, 229, 261, 262, 318, 322, 334, 348, 351, 373, 376, 380, 382], "ζ = 3/4*": [83, 84, 92, 96, 102, 106, 111, 115, 158, 167, 198, 217, 234, 264, 268, 319, 332, 333, 352, 355, 368, 375, 377, 377], "ζ = 1": [77, 79, 86, 88, 94, 100, 102, 104, 153, 161, 215, 227, 237, 267, 273, 319, 335, 338, 354, 361, 362, 367, 378, 379]}, "(0, 0, ζ)": {"ζ = 0": [0, 0, 0, 93, 94, 118, 121, 131, 142, 196, 200, 234, 238, 254, 263, 323, 325, 336, 341, 360, 367, 372, 374, 384], "ζ = 1/8*": [27, 31, 46, 94, 98, 112, 120, 130, 141, 195, 200, 230, 236, 255, 265, 317, 330, 337, 340, 358, 369, 373, 374, 385], "ζ = 1/4*": [51, 59, 88, 96, 101, 107, 119, 127, 140, 191, 199, 218, 236, 255, 268, 311, 333, 338, 338, 355, 369, 374, 376, 385], "ζ = 3/8*": [70, 82, 93, 100, 108, 115, 123, 131, 138, 179, 195, 205, 236, 255, 272, 306, 332, 338, 339, 353, 370, 374, 380, 386], "ζ = 1/2": [82, 86, 98, 99, 105, 113, 132, 135, 153, 161, 193, 200, 236, 254, 273, 304, 331, 339, 340, 352, 371, 374, 381, 386]}}, "density_of_states": {"bin_width_cm-1": 20, "percent_of_modes": [0, 0, 1, 5, 12, 9, 7, 1, 2, 6, 5, 5, 3, 5, 0, 4, 9, 8, 13, 4]}, "mean_frequency_cm-1": 228, "mean_frequency_by_element_cm-1": {"Zn": 155, "Ge": 197, "As": 188, "P": 310}, "debye_temperature_of_the_mean_frequency_K": 437, "widest_gap_cm-1": 31, "branch_groups": [{"branches": 13, "range_cm-1": [0, 238], "kinetic_energy_percent": {"Zn": 41, "Ge": 32, "As": 15, "P": 12}}, {"branches": 2, "range_cm-1": [254, 273], "kinetic_energy_percent": {"As": 48, "Ge": 38}}, {"branches": 9, "range_cm-1": [304, 393], "kinetic_energy_percent": {"P": 81, "Ge": 13}}], "zero_point_energy_meV_per_atom": 42.4, "vibrational_free_energy_meV_per_atom": {"50 K": 42, "100 K": 39, "200 K": 25, "298 K": 0, "600 K": -115, "1000 K": -326}, "vibrational_entropy_J_per_K_mol_atoms": {"50 K": 2.5, "100 K": 8.3, "200 K": 19.4, "298 K": 27.8, "600 K": 44.2, "1000 K": 56.7}, "isochoric_heat_capacity_J_per_K_mol_atoms": {"50 K": 5.3, "100 K": 12.1, "200 K": 19.5, "298 K": 22.2, "600 K": 24.2, "1000 K": 24.7}, "isochoric_specific_heat_at_298_K_J_per_g_K": 0.4, "mean_on_site_force_constant_N_per_m": {"Zn": 116, "Ge": 209, "As": 185, "P": 192}, "rms_displacement_along_one_axis_at_298_K_Å": {"Zn": 0.095, "Ge": 0.079, "As": 0.081, "P": 0.081}, "rms_displacement_along_one_axis_at_0_K_Å": {"Zn": 0.046, "Ge": 0.04, "As": 0.04, "P": 0.047}, "rms_displacement_by_axis_at_298_K_Å": {"Zn": {"a": 0.096, "b": 0.095, "c": 0.094}, "Ge": {"a": 0.078, "b": 0.08, "c": 0.08}, "As": {"a": 0.083, "b": 0.08, "c": 0.081}, "P": {"a": 0.08, "b": 0.081, "c": 0.081}}}, "structure": {"cell": {"a": 12.142, "b": 5.493, "c": 5.511, "beta": 116.76}, "sites": [["Zn", "4c", 0.1291, 0, 0.8699], ["Ge", "4c", 0.1263, 0.5134, 0.381], ["As", "2a", 0, 0.2564, 0], ["P", "2b", 0, 0.7553, 0.5], ["P", "4c", 0.2501, 0.2594, 0.7441]], "relaxed_in": "r²SCAN", "starting_structure": "a calculated one from the Open Quantum Materials Database"}, "ground_state": {"method": "r²SCAN", "program": "dft", "energy_above_hull_meV_per_atom": 4, "magnetic_order": "none"}, "notes_on_the_results": {"notes": ["For the interpolation, each force constant, apart from the dipoles' part, which is summed by Ewald's method, is shared among its pair's periodic images, with weights that fall as the seventh power of their distance, and the shares are then adjusted to meet Born and Huang's conditions of rotational invariance and zero stress. That leaves the modes at the superlattice's own wavevectors as they were calculated.", "The zone's boundary is listed only where a wave doubles the cell. The softest mode there has 42% of its kinetic energy on Zn, 31% on As and 18% on Ge. Zn moves furthest.", "The dispersion's lines are in the reciprocal axes of the conventional cell, and run from Γ up to the wave that doubles the primitive cell. A point with * is interpolated, which is least sure for the lowest branches, and can make a real mode imaginary, or an imaginary one real. At ζ = 0 the longitudinal modes have their shift for that direction."]}, "run_times": {"this_property": ["r²SCAN single point, 27 runs (8 atoms, 128 k-points): 12 to 21 s each on 4 vCPUs (AMD EPYC), summing to 7.7 min.", "r²SCAN single point, 87 runs (16 atoms, 64 k-points): 8 to 17 s each on 16 vCPUs (AMD EPYC), summing to 17 min.", "r²SCAN DFPT permittivity and Born charges with their ground state (8 atoms, 96 k-points, 384-point k-mesh for the density and further k-points of its own for the field's response): 55 s on 16 vCPUs (AMD EPYC).", "phonopy, phonon spectrum and thermal properties from given force constants (8 atoms): 3 s on 4 vCPUs (AMD EPYC).", "phonopy, phonon spectrum and thermal properties from given force constants (8 atoms): 20 s on 1 vCPU (Intel Xeon).", "phonopy, phonon density of states from given force constants (8 atoms): 9 s on 1 vCPU (Intel Xeon).", "phonopy, phonon dispersion from given force constants (8 atoms): 1 s on 1 vCPU (Intel Xeon).", "Together these used 5.4 vCPU-hours."]}}